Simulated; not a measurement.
{"subject": "A step of wet etching: the Si–H bond of Si(AsH₂)(SiH₃)(OH)–H, attacked in water by F⁻, with 3 further water molecules", "context": "The cluster is a free molecule that stands for one site of silicon with arsenic, with no lattice to hold it. The etchant is met in ammonium fluoride and buffered HF. Clusters and etchants are crossed systematically, so this needn't be a workable etch, and one step's rate isn't a film's etch rate.", "cluster_smiles": "O[Si:1]([SiH3])([AsH2])[H:2]", "etchant_smiles": "[F-:3]", "numbered_atoms": "1 is the centre, 2 leaves it, and 3 or an atom like it attacks. Protons on N, O, S and halogens are free to move, so the names are of the starting forms.", "total_charge": -1, "method": {"search": "A learned potential (OrbMol-v2), with a correction for the solvent that we fitted to DFT, searched at random for the complexes, intermediates and saddles, with protons passing directly or by way of the other molecules. It kept only paths on which the named etchant breaks the named bond, though a water may bind the centre too, and which leave the cluster's other bonds whole. So an attack by another of the molecules, on another bond or on a capping group may be faster. Most of that search ran on a quicker network that we taught to copy the potential, which then refined the lowest. All structures are closed shells, so no path by way of radicals, or of the solid's own electrons and holes, was searched.", "structures_and_vibrations": "B3LYP-D4 in PySCF, in a C-PCM continuum of water with SMD's radii (but at least 2 Å for metals), then converged the lowest candidates, followed each saddle downhill to both its ends by relaxations in short steps, and gave the vibrations, by differences of its forces. Its basis is def2-SVP on H to F, and def2-TZVP on heavier atoms without the main groups' f functions, with diffuse functions on N, chalcogens and halogens. Every structure, vibration and energy here is from DFT or beyond. ", "energies": "Final energies are single points by PySCF, in the def2-TZVPD basis with density fitting, in SMD's continuum of water at 25 °C, with SMD18's radii for Br and I and at least 2 Å for each metal. Elements past Kr have def2's scalar-relativistic core potentials, and there is no other relativity, no spin–orbit coupling and no counterpoise correction. The second continuum is C-PCM, with 1.2 times the van der Waals radii (1.32 Å for H, and at least 2.4 Å for metals) and no surface tensions. The values in a vacuum are on the same structures. There most ions with two or more negative charges don't bind their last electrons, which only the basis holds in. CCSD(T) is a composite estimate of its basis limit in a vacuum, with ωB97M-V's solvation energy added: Hartree–Fock in quadruple zeta, MP2's correlation extrapolated from triple and quadruple zeta (both by PySCF), and Psi4's DLPNO-CCSD(T) less its local MP2 in triple zeta, with its normal cut-offs, but for a tight one on pairs and looser ones on triples. The bases are jun-cc-pV(n+d)Z for H, B to F and Al to Cl, cc-pwCVnZ for the d block, and aug-cc-pwCVnZ less its highest diffuse shell for the heavier p block, with core potentials from Cu on. The d block's outer cores and the heavier p block's d shells are correlated, and other cores are frozen. On 14 small reactions of ours, the local approximation was 0.014 eV (0.6% of their mean size) from canonical CCSD(T) on average, and at most 0.04 eV (3%), and bound every complex a little too weakly.", "charges_and_bond_orders": "Charges, Wiberg's bond orders (both in intrinsic atomic orbitals) and frontier levels are ωB97M-V's in SMD. Atoms are numbered by their lines in that point's own structure, and angles are in degrees.", "free_energies": "A free energy adds to each method's energy the zero-point and thermal terms of a rigid rotor and harmonic oscillator, with Grimme's free-rotor entropy for soft modes, at 1 mol/L. Each state is the lowest arrangement that was found for it, with no symmetry number or entropy of conformers, so values are for one bond. Changes of conformer and of hydrogen bonds, the moves of protons away from an intermediate's centre or within the reactants' and products' complexes, and a metal's uptake of water are all taken to be fast.", "barriers_and_rates": "The barrier is the largest rise in free energy along the path, from the separate reactants, their complex, or any intermediate that is reached before that rise's top. B3LYP-D4, with estimated thermal terms, judges which minima off the path are so reached. But where such a minimum seemed deep enough to raise the barrier, and its way in lay within about 30 kJ/mol of that top, ωB97M-V at 25 °C settles it for all methods. Every method's barrier is along the path that is lowest by ωB97M-V, which needn't be its own lowest. Rates are Eyring's, with no tunnelling or recrossing. The continuum is that of pure water at 25 °C at every temperature, which is a rough stand-in for a hot or concentrated bath, and its own entropy is counted in the energy. Bringing molecules together costs a gas's entropy here, so a barrier from the separate reactants probably grows too fast with temperature, by roughly 15 kJ/mol in 100 K, and these rates give no reliable activation energy."}, "known_errors": "These calculations missed their check against measurements, in every method. On 31 measured rates of molecules in water, ωB97M-V's barriers are 13 kJ/mol (17%) off on average, which is over a hundredfold in rate. It orders 49 of 53 clearly different pairs of molecules' rates rightly, but its differences are about as far off as the measured ones are large. Against 19 etch rates of Si, Ge and their compounds, each taken as one site's barrier, it's 27 kJ/mol (30%) off, and orders only 16 of 21 clear pairs rightly, so it doesn't predict selectivities. Its 22 activation energies are 30 kJ/mol (51%) too low on average. No molecule tested an oxidation, fluoride's attack on Si, or any bond of Si or Ge but Si–O, and nothing tested HfO₂, ZrO₂, a low-k film or any III–V compound but AlN. For Si–Si and Si–H bonds, ωB97M-V's barriers are 4 kJ/mol (5%) off on average against five etch rates of silicon, in baths with no oxidant. In our own tests, three new searches in place of the one, with an earlier and less thorough way of following them up, moved 102 barriers by 4 kJ/mol (6%) on average, 13 of them by over 10, and by at most 26. Converging and vibrating the structures again in a triple-zeta basis on every atom moved 21 smaller cases' barriers by 1.2 kJ/mol (1.4%) on average, and by at most 4. The forces leave out the grid's response. Adding it, on a finer grid, moved 34 structures' free energies by 0.3 kJ/mol on average (0.4% of a typical barrier), and by at most 3.", "separate_reactants": {"about": "The zero of every level is the cluster alone at 1 mol/L, and the etchant together with its waters at 1 mol/L, each in the continuum.", "cluster": {"centre": "Si2", "centre's_charge": 0.81, "centre's_neighbours": [{"atoms": "Si2–H6", "group": "H, which leaves", "length_ang": 1.491, "bond_order": 0.89, "charge": -0.17}, {"atoms": "Si2–O1", "group": "OH", "length_ang": 1.672, "bond_order": 0.74, "charge": -0.91, "hydrogen_bonds_accepted": 0, "angle_from_the_leaving_atom": 110}, {"atoms": "Si2–Si3", "group": "SiH₃", "length_ang": 2.342, "bond_order": 0.97, "charge": 0.37, "angle_from_the_leaving_atom": 111}, {"atoms": "Si2–As4", "group": "AsH₂", "length_ang": 2.384, "bond_order": 0.96, "charge": -0.08, "angle_from_the_leaving_atom": 106}], "highest_filled_eV": -8.838, "lowest_empty_eV": 0.883}, "etchant_with_its_waters": {"molecules": "F⁻ + 3 H₂O", "highest_filled_eV": -11.043, "imaginary_modes_counted_as_real_per_cm": ["44i"]}}, "mechanism": "associative: the centre takes a new group, and the bond breaks afterwards", "lowest_path_found": [{"point": "the reactants' complex", "molecules": "AsSi₂H₇O + F⁻ + 3 H₂O", "free_energy_at_25_C_kJ_per_mol": {"ωB97M-V": 21.0, "PBE0-D3(BJ)": 17.0, "r²SCAN-D4": 14.1, "LC-ωPBE-D3(BJ)": 22.9, "ωB97M-V in C-PCM": 23.1}, "energy_without_thermal_terms_by_ωB97M-V_kJ_per_mol": -47.2, "centre": "Si2", "centre's_charge": 0.8, "centre's_neighbours": [{"atoms": "Si2–H5", "group": "H, which leaves", "length_ang": 1.488, "bond_order": 0.92, "charge": -0.15}, {"atoms": "Si2–O1", "group": "OH", "length_ang": 1.657, "bond_order": 0.77, "charge": -0.92, "hydrogen_bonds_accepted": 1, "angle_from_the_leaving_atom": 106}, {"atoms": "Si2–Si3", "group": "SiH₃", "length_ang": 2.35, "bond_order": 0.95, "charge": 0.34, "angle_from_the_leaving_atom": 110}, {"atoms": "Si2–As4", "group": "AsH₂", "length_ang": 2.391, "bond_order": 0.94, "charge": -0.1, "angle_from_the_leaving_atom": 107}]}, {"point": "saddle 1", "what": "Between the two ends of its descents, Si2–F6 forms.", "unstable_mode_per_cm": "98i", "that_mode_mostly_changes": ["Si2–F6"], "free_energy_at_25_C_kJ_per_mol": {"ωB97M-V": 40.9, "PBE0-D3(BJ)": 47.6, "r²SCAN-D4": 37.7, "LC-ωPBE-D3(BJ)": 50.7, "ωB97M-V in C-PCM": 32.6}, "energy_without_thermal_terms_by_ωB97M-V_kJ_per_mol": -33.1, "centre": "Si2", "centre's_charge": 0.9, "centre's_neighbours": [{"atoms": "Si2–H5", "group": "H, which leaves", "length_ang": 1.486, "bond_order": 0.87, "charge": -0.19}, {"atoms": "Si2–O1", "group": "OH", "length_ang": 1.668, "bond_order": 0.74, "charge": -0.92, "hydrogen_bonds_accepted": 0, "angle_from_the_leaving_atom": 117}, {"atoms": "Si2–Si3", "group": "SiH₃", "length_ang": 2.344, "bond_order": 0.93, "charge": 0.34, "angle_from_the_leaving_atom": 117}, {"atoms": "Si2–As4", "group": "AsH₂", "length_ang": 2.442, "bond_order": 0.83, "charge": -0.21, "angle_from_the_leaving_atom": 97}, {"atoms": "Si2–F6", "group": "F", "length_ang": 2.215, "bond_order": 0.18, "charge": -0.66, "hydrogen_bonds_accepted": 2, "angle_from_the_leaving_atom": 79}]}, {"point": "intermediate 1", "what": "an adduct", "molecules": "AsSi₂H₇OF⁻ + 3 H₂O", "free_energy_at_25_C_kJ_per_mol": {"ωB97M-V": 24.3, "PBE0-D3(BJ)": 28.7, "r²SCAN-D4": 22.7, "LC-ωPBE-D3(BJ)": 32.6, "ωB97M-V in C-PCM": 16.4}, "energy_without_thermal_terms_by_ωB97M-V_kJ_per_mol": -51.6, "centre": "Si2", "centre's_charge": 1.01, "centre's_neighbours": [{"atoms": "Si2–H5", "group": "H, which leaves", "length_ang": 1.491, "bond_order": 0.86, "charge": -0.2}, {"atoms": "Si2–O1", "group": "OH", "length_ang": 1.708, "bond_order": 0.67, "charge": -0.88, "hydrogen_bonds_accepted": 1, "angle_from_the_leaving_atom": 120}, {"atoms": "Si2–Si3", "group": "SiH₃", "length_ang": 2.351, "bond_order": 0.92, "charge": 0.29, "angle_from_the_leaving_atom": 119}, {"atoms": "Si2–As4", "group": "AsH₂", "length_ang": 2.552, "bond_order": 0.68, "charge": -0.32, "angle_from_the_leaving_atom": 88}, {"atoms": "Si2–F6", "group": "F", "length_ang": 1.797, "bond_order": 0.39, "charge": -0.65, "hydrogen_bonds_accepted": 1, "angle_from_the_leaving_atom": 89}]}, {"point": "saddle 2", "what": "Between the two ends of its descents, Si2–H5 breaks.", "unstable_mode_per_cm": "122i", "that_mode_mostly_changes": ["Si2–H5"], "free_energy_at_25_C_kJ_per_mol": {"ωB97M-V": 85.6, "PBE0-D3(BJ)": 85.1, "r²SCAN-D4": 73.5, "LC-ωPBE-D3(BJ)": 96.1, "ωB97M-V in C-PCM": 79.7}, "energy_without_thermal_terms_by_ωB97M-V_kJ_per_mol": 23.6, "centre": "Si2", "centre's_charge": 1.2, "centre's_neighbours": [{"atoms": "Si2–H5", "group": "H, which leaves", "length_ang": 3.028, "bond_order": 0.05, "charge": -0.54}, {"atoms": "Si2–O1", "group": "OH", "length_ang": 1.646, "bond_order": 0.78, "charge": -0.91, "hydrogen_bonds_accepted": 1, "angle_from_the_leaving_atom": 78}, {"atoms": "Si2–Si3", "group": "SiH₃", "length_ang": 2.354, "bond_order": 0.92, "charge": 0.32, "angle_from_the_leaving_atom": 66}, {"atoms": "Si2–As4", "group": "AsH₂", "length_ang": 2.38, "bond_order": 0.93, "charge": -0.1, "angle_from_the_leaving_atom": 87}, {"atoms": "Si2–F6", "group": "F", "length_ang": 1.649, "bond_order": 0.58, "charge": -0.6, "hydrogen_bonds_accepted": 0, "angle_from_the_leaving_atom": 171}]}, {"point": "intermediate 2", "what": "an intermediate with the bond broken and a new group on the centre", "molecules": "AsSi₂H₆OF + H⁻ + 3 H₂O", "free_energy_at_25_C_kJ_per_mol": {"ωB97M-V": 65.1, "PBE0-D3(BJ)": 59.8, "r²SCAN-D4": 51.9, "LC-ωPBE-D3(BJ)": 72.2, "ωB97M-V in C-PCM": 67.3}, "energy_without_thermal_terms_by_ωB97M-V_kJ_per_mol": 22.7, "centre": "Si2", "centre's_charge": 1.21, "centre's_neighbours": [{"atoms": "Si2–H5", "group": "H, which leaves", "length_ang": 3.404, "bond_order": 0, "charge": -0.45}, {"atoms": "Si2–O1", "group": "OH", "length_ang": 1.628, "bond_order": 0.84, "charge": -0.94, "hydrogen_bonds_accepted": 0, "angle_from_the_leaving_atom": 38}, {"atoms": "Si2–Si3", "group": "SiH₃", "length_ang": 2.353, "bond_order": 0.91, "charge": 0.3, "angle_from_the_leaving_atom": 79}, {"atoms": "Si2–As4", "group": "AsH₂", "length_ang": 2.371, "bond_order": 0.94, "charge": -0.09, "angle_from_the_leaving_atom": 142}, {"atoms": "Si2–F6", "group": "F", "length_ang": 1.646, "bond_order": 0.57, "charge": -0.6, "hydrogen_bonds_accepted": 0, "angle_from_the_leaving_atom": 104}]}, {"point": "saddle 3", "what": "Between the two ends of its descents, H10 moves from O1 to H5.", "unstable_mode_per_cm": "1046i", "that_mode_mostly_changes": ["H5–H10", "O1–H10"], "free_energy_at_25_C_kJ_per_mol": {"ωB97M-V": 59.8, "PBE0-D3(BJ)": 54.3, "r²SCAN-D4": 42.9, "LC-ωPBE-D3(BJ)": 66.9, "ωB97M-V in C-PCM": 61.6}, "energy_without_thermal_terms_by_ωB97M-V_kJ_per_mol": 28.5, "note": "By ωB97M-V, with the thermal terms, it lies under a neighbouring minimum, and so is no barrier from that side.", "centre": "Si2", "centre's_charge": 1.21, "centre's_neighbours": [{"atoms": "Si2–H5", "group": "H, which leaves", "length_ang": 3.313, "bond_order": 0, "charge": -0.38}, {"atoms": "Si2–O1", "group": "OH", "length_ang": 1.613, "bond_order": 0.9, "charge": -0.99, "hydrogen_bonds_accepted": 0, "angle_from_the_leaving_atom": 37}, {"atoms": "Si2–Si3", "group": "SiH₃", "length_ang": 2.356, "bond_order": 0.9, "charge": 0.29, "angle_from_the_leaving_atom": 79}, {"atoms": "Si2–As4", "group": "AsH₂", "length_ang": 2.378, "bond_order": 0.92, "charge": -0.11, "angle_from_the_leaving_atom": 140}, {"atoms": "Si2–F6", "group": "F", "length_ang": 1.651, "bond_order": 0.56, "charge": -0.61, "hydrogen_bonds_accepted": 0, "angle_from_the_leaving_atom": 108}], "other_changing_bonds": [{"atoms": "O1–H10", "length_ang": 1.166, "bond_order": 0.46}, {"atoms": "H5–H10", "length_ang": 1.076, "bond_order": 0.4}], "other_imaginary_modes_counted_as_real_per_cm": ["27i"]}, {"point": "the products' complex", "molecules": "AsSi₂H₅OF⁻ + H₂ + 3 H₂O", "free_energy_at_25_C_kJ_per_mol": {"ωB97M-V": -43.6, "PBE0-D3(BJ)": -36.4, "r²SCAN-D4": -53.0, "LC-ωPBE-D3(BJ)": -32.8, "ωB97M-V in C-PCM": -53.7}, "energy_without_thermal_terms_by_ωB97M-V_kJ_per_mol": -86.0, "centre": "Si2", "centre's_charge": 1.23, "centre's_neighbours": [{"atoms": "Si2–H5", "group": "H₂, which leaves", "length_ang": 3.595, "bond_order": 0, "charge": -0.0}, {"atoms": "Si2–O1", "group": "O", "length_ang": 1.587, "bond_order": 1.0, "charge": -1.07, "hydrogen_bonds_accepted": 2}, {"atoms": "Si2–Si3", "group": "SiH₃", "length_ang": 2.359, "bond_order": 0.89, "charge": 0.27}, {"atoms": "Si2–As4", "group": "AsH₂", "length_ang": 2.392, "bond_order": 0.87, "charge": -0.16}, {"atoms": "Si2–F6", "group": "F", "length_ang": 1.659, "bond_order": 0.55, "charge": -0.61, "hydrogen_bonds_accepted": 0}]}], "barrier": {"at_25_C_kJ_per_mol": {"ωB97M-V": 85.6, "PBE0-D3(BJ)": 85.1, "r²SCAN-D4": 73.5, "LC-ωPBE-D3(BJ)": 96.1, "ωB97M-V in C-PCM": 79.7}, "range_over_the_methods_kJ_per_mol": 22.6, "that_range_as_percent_of_ωB97M-V's_barrier": 26, "by_ωB97M-V_it_runs": "from the separate reactants to saddle 2", "its_parts_by_ωB97M-V_kJ_per_mol": {"energy_in_a_vacuum": -41.9, "the_continuum": 65.6, "zero_point_energy": 0.8, "thermal_enthalpy": -4.8, "minus_T_times_entropy": 65.9}, "the_same_rise_by_the_structures'_B3LYP-D4_kJ_per_mol": 105.2}, "rates": [{"celsius": 25, "barrier_by_ωB97M-V_kJ_per_mol": 85.6, "log10_of_the_rate_per_second_with_1_mol_per_L_of_etchant": {"ωB97M-V": -2.2, "PBE0-D3(BJ)": -2.1, "r²SCAN-D4": -0.1, "LC-ωPBE-D3(BJ)": -4.0, "ωB97M-V in C-PCM": -1.2}, "log10_of_the_dilute_rate_constant_from_the_separate_reactants_by_ωB97M-V_L_per_mol_s": -2.2}, {"celsius": 80, "barrier_by_ωB97M-V_kJ_per_mol": 97.3, "log10_of_the_rate_per_second_with_1_mol_per_L_of_etchant": {"ωB97M-V": -1.5, "PBE0-D3(BJ)": -1.5, "r²SCAN-D4": 0.3, "LC-ωPBE-D3(BJ)": -3.1, "ωB97M-V in C-PCM": -0.7}}], "another_path": {"mechanism": "associative: the centre takes a new group, and the bond breaks afterwards", "points": ["the reactants' complex", "saddle 1", "intermediate 1", {"point": "saddle 4", "what": "Between the two ends of its descents, Si2–H5 breaks, H10 moves from O1 to O7 and H17 moves from O7 to H5.", "unstable_mode_per_cm": "831i", "that_mode_mostly_changes": ["O7–H17", "H5–H17"], "free_energy_at_25_C_kJ_per_mol": {"ωB97M-V": 91.7, "PBE0-D3(BJ)": 83.8, "r²SCAN-D4": 69.2, "LC-ωPBE-D3(BJ)": 98.0, "ωB97M-V in C-PCM": 82.3}, "energy_without_thermal_terms_by_ωB97M-V_kJ_per_mol": 28.8, "centre": "Si2", "centre's_charge": 1.13, "centre's_neighbours": [{"atoms": "Si2–H5", "group": "H₂, which leaves", "length_ang": 2.06, "bond_order": 0.21, "charge": -0.3}, {"atoms": "Si2–O1", "group": "OH", "length_ang": 1.667, "bond_order": 0.73, "charge": -0.91, "hydrogen_bonds_accepted": 1, "angle_from_the_leaving_atom": 87}, {"atoms": "Si2–Si3", "group": "SiH₃", "length_ang": 2.34, "bond_order": 0.92, "charge": 0.33, "angle_from_the_leaving_atom": 75}, {"atoms": "Si2–As4", "group": "AsH₂", "length_ang": 2.387, "bond_order": 0.91, "charge": -0.11, "angle_from_the_leaving_atom": 79}, {"atoms": "Si2–F6", "group": "F", "length_ang": 1.677, "bond_order": 0.52, "charge": -0.63, "hydrogen_bonds_accepted": 0, "angle_from_the_leaving_atom": 177}], "other_changing_bonds": [{"atoms": "H5–H17", "length_ang": 0.985, "bond_order": 0.49}, {"atoms": "O7–H17", "length_ang": 1.281, "bond_order": 0.38}]}, "the products' complex"], "barrier_at_25_C_kJ_per_mol": {"ωB97M-V": 91.7, "PBE0-D3(BJ)": 83.8, "r²SCAN-D4": 69.2, "LC-ωPBE-D3(BJ)": 98.0, "ωB97M-V in C-PCM": 82.3}}, "net_reaction": {"about": "That bond's reaction with the neutral reagent, between separate molecules in the continuum with no explicit water, each at 1 mol/L but for water, which is pure. Against eight measured equilibria, ωB97M-V's net reactions are 28 kJ/mol (109%) too favourable for the four in which HF replaces a borate's OH, and 6 (47%) off on average for the rest. Against the NBS tables (Wagman et al., J. Phys. Chem. Ref. Data 11, Suppl. 2, 1982), ωB97M-V in SMD hydrates a lone HF 14 kJ/mol (43%) too weakly, and a water 4 kJ/mol (16%) too strongly, which by itself makes the side with HF too high.", "smiles": "F + O[SiH]([SiH3])[AsH2] >> O[Si](F)([SiH3])[AsH2] + [H][H]", "free_energy_at_25_C_kJ_per_mol": {"ωB97M-V": -113.5, "PBE0-D3(BJ)": -103.0, "r²SCAN-D4": -119.3, "LC-ωPBE-D3(BJ)": -107.2, "CCSD(T)": -110.7, "ωB97M-V in C-PCM": -117.2}, "energy_without_thermal_terms_by_ωB97M-V_kJ_per_mol": -109.7}, "other_saddles_or_held_points": {"about": "These are the structures' own B3LYP-D4 energies, with no thermal terms, above the reactants' complex. None is on the paths above.", "list": [{"between": ["the reactants' complex", "an adduct"], "is_a_saddle": true, "energy_kJ_per_mol": 57.5, "changing_bonds_ang": ["Si–O 2.17"]}, {"between": ["the reactants' complex", "a side reaction's product"], "is_a_saddle": true, "energy_kJ_per_mol": 69.3, "changing_bonds_ang": ["Si–As 3.30", "F–H 1.00", "O–H 1.46"]}]}, "starts_in_the_search": 9332, "series": ["Si(SiH₃)(OH)R–H, in which what changes is the group R on the centre", "Si(AsH₂)(SiH₃)(OH)–H with each etchant"], "structures_ang": {"the separate cluster": ["O 1.870 1.050 0.002", "Si 0.377 0.521 -0.535", "Si -0.984 0.382 1.365", "As 0.596 -1.559 -1.680", "H 2.586 1.131 -0.648", "H -0.181 1.488 -1.523", "H -1.106 1.683 2.079", "H -0.428 -0.624 2.308", "H -2.342 -0.058 0.949", "H -0.911 -1.631 -1.917", "H 0.523 -2.383 -0.398"], "the reactants' complex": ["O -1.248 0.828 -0.668", "Si -0.918 -0.754 -1.032", "Si 0.644 -0.960 -2.775", "As -0.155 -1.917 0.912", "H -2.212 -1.370 -1.431", "F 0.520 2.033 0.631", "O -0.375 1.165 2.924", "O -2.903 1.100 1.648", "O 2.892 0.999 0.288", "H -0.520 1.348 -0.181", "H 0.246 -0.217 -4.004", "H 1.968 -0.443 -2.333", "H 0.805 -2.396 -3.133", "H -0.028 -3.230 0.143", "H 1.307 -1.546 0.682", "H 1.982 1.382 0.409", "H 0.018 1.500 2.071", "H -0.144 0.223 2.943", "H -2.109 1.122 2.226", "H -2.505 1.017 0.757", "H 2.735 0.115 -0.076"], "saddle 1": ["O 0.036 -1.529 -0.412", "Si 0.992 -0.677 0.658", "Si -0.057 0.529 2.372", "As 1.941 -2.644 1.752", "H 2.267 -0.125 0.130", "F 0.255 1.136 -0.379", "O -2.291 1.525 -0.800", "O 0.819 1.095 -2.927", "O -1.487 -0.500 -2.575", "H -0.478 -1.050 -1.099", "H -1.497 0.756 2.059", "H 0.573 1.864 2.576", "H -0.015 -0.165 3.692", "H 0.748 -2.928 2.663", "H 2.659 -1.822 2.822", "H -2.777 1.218 -0.021", "H -1.331 1.424 -0.557", "H 1.628 0.578 -3.056", "H 0.698 1.145 -1.941", "H -0.716 0.001 -2.918", "H -1.969 0.169 -2.040"], "intermediate 1": ["O 1.490 -0.138 -1.123", "Si 1.441 -0.701 0.490", "Si -0.515 -0.495 1.778", "As 0.756 -2.975 -0.443", "H 2.644 -1.351 1.084", "F 2.058 0.896 1.035", "O -0.955 -0.155 -2.347", "O -1.745 2.040 -0.880", "O 0.591 3.113 0.237", "H 1.789 0.783 -1.196", "H -0.668 0.763 2.571", "H -1.727 -0.604 0.919", "H -0.582 -1.621 2.754", "H 0.560 -3.644 0.918", "H -0.747 -2.760 -0.637", "H -1.382 -0.972 -2.045", "H -0.045 -0.203 -1.963", "H -2.333 1.736 -0.172", "H -1.527 1.224 -1.395", "H 1.119 2.356 0.559", "H -0.221 2.708 -0.144"], "saddle 2": ["O 1.009 0.310 -1.373", "Si -0.344 1.150 -0.956", "Si -0.127 2.445 0.998", "As -2.327 -0.144 -1.197", "H 0.188 -0.469 1.547", "F -0.487 2.217 -2.206", "O 2.417 -0.514 0.699", "O -0.442 -2.684 0.666", "O 0.609 -2.489 -1.912", "H 1.640 0.042 -0.640", "H 1.224 2.341 1.606", "H -0.342 3.880 0.639", "H -1.164 2.080 1.993", "H -2.464 -0.379 0.300", "H -3.189 1.117 -1.161", "H 1.489 -0.515 1.163", "H 2.917 0.187 1.145", "H -1.408 -2.650 0.587", "H -0.195 -1.770 1.042", "H 0.773 -1.526 -1.926", "H 0.224 -2.628 -1.015"], "intermediate 2": ["O 0.611 0.260 -1.336", "Si -0.785 1.094 -1.252", "Si -1.613 1.292 0.942", "As -0.492 3.130 -2.431", "H 0.983 -1.361 0.310", "F -1.942 0.278 -2.090", "O 2.689 -2.927 -0.711", "O -1.164 -2.706 0.067", "O 2.086 0.015 2.137", "H 0.789 -0.477 -0.610", "H -0.569 1.906 1.805", "H -2.808 2.177 0.947", "H -1.997 -0.022 1.524", "H -1.821 3.688 -1.930", "H 0.293 3.733 -1.269", "H 2.674 -3.711 -0.142", "H 2.016 -2.315 -0.303", "H -1.825 -2.193 0.556", "H -0.326 -2.178 0.170", "H 1.558 0.826 2.198", "H 1.644 -0.510 1.415"], "saddle 3": ["O 0.400 0.136 -1.356", "Si -0.895 1.083 -1.187", "Si -1.535 1.390 1.059", "As -0.578 3.107 -2.395", "H 0.857 -1.305 0.299", "F -2.196 0.377 -1.919", "O 2.631 -2.961 -0.539", "O -1.297 -2.734 0.109", "O 2.197 0.098 2.000", "H 0.645 -0.618 -0.501", "H -0.401 1.995 1.812", "H -2.690 2.325 1.138", "H -1.917 0.121 1.736", "H -1.807 3.764 -1.772", "H 0.360 3.653 -1.323", "H 2.810 -3.521 0.232", "H 1.949 -2.320 -0.219", "H -1.404 -2.871 -0.844", "H -0.473 -2.194 0.181", "H 1.670 0.898 2.146", "H 1.673 -0.421 1.342"], "the products' complex": ["O -0.064 0.313 -1.187", "Si 1.405 -0.244 -0.965", "Si 2.579 0.864 0.756", "As 1.442 -2.624 -0.728", "H -0.608 -1.080 1.894", "F 2.340 -0.008 -2.315", "O -1.067 2.158 0.406", "O -2.184 -1.248 -1.139", "O -3.488 0.719 0.391", "H -0.648 1.493 -0.223", "H 1.931 0.591 2.068", "H 2.611 2.342 0.567", "H 3.989 0.390 0.845", "H 2.884 -2.650 -0.228", "H 0.864 -2.555 0.683", "H -1.077 2.995 -0.080", "H -1.204 -0.727 2.209", "H -1.356 -0.679 -1.201", "H -2.709 1.316 0.453", "H -3.148 -0.023 -0.158", "H -2.492 -1.344 -2.051"], "saddle 4": ["O 0.010 1.095 -1.046", "Si 1.095 -0.099 -0.629", "Si 3.009 0.569 0.540", "As 0.096 -2.217 -0.169", "H 0.480 0.185 1.316", "F 1.670 -0.350 -2.184", "O -1.440 1.361 1.146", "O -2.368 0.116 -2.297", "O -3.112 -0.580 0.362", "H -0.565 1.410 -0.296", "H 3.229 -0.353 1.686", "H 2.824 1.944 1.081", "H 4.261 0.578 -0.275", "H 0.970 -3.032 -1.120", "H 0.987 -2.485 1.036", "H -1.459 2.034 1.842", "H -0.364 0.692 1.337", "H -2.741 -0.160 -1.431", "H -2.561 0.161 0.739", "H -2.523 -1.351 0.405", "H -1.497 0.483 -2.044"]}, "run_times": ["search by a learned potential (OrbMol-v2) plus a model of solvation, 4 runs (10 to 21 atoms): 32 to 1,190 s each on 16 vCPUs (AMD EPYC, Intel Xeon).", "convergence of saddles, with the descents to their ends, by B3LYP-D4 in C-PCM water, in PySCF, 8 runs (21 atoms): 115 to 1,420 s each on 8 vCPUs (AMD EPYC).", "relaxation of the lowest candidates by B3LYP-D4 in C-PCM water, in PySCF, 5 runs (21 atoms): 143 to 527 s each on 8 vCPUs (AMD EPYC, Intel Xeon).", "vibrations by B3LYP-D4 in C-PCM water, in PySCF, 8 runs (21 atoms): 367 to 491 s each on 16 vCPUs (AMD EPYC, Intel Xeon).", "def2-TZVPD single points in PySCF, in four functionals in SMD water, and in ωB97M-V also in C-PCM and a vacuum, 13 runs (2 to 21 atoms): 5 to 544 s each on 4 vCPUs (AMD EPYC, Intel Xeon).", "relaxation of the lowest candidates by B3LYP-D4 in C-PCM water, in PySCF, 5 runs (2 to 11 atoms): 12 to 149 s each on 4 vCPUs (AMD EPYC, Intel Xeon).", "vibrations by B3LYP-D4 in C-PCM water, in PySCF, 5 runs (2 to 11 atoms): 4 to 224 s each on 4 vCPUs (AMD EPYC, Intel Xeon).", "search by a learned potential (OrbMol-v2) plus a model of solvation, 2 runs (2 atoms): 11 to 13 s each on 4 vCPUs (AMD EPYC)."]}